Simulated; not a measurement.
{"step": "Si–F + H₂O → Si–OH + HF", "site": "a dangling bond on Si, backed by two Si and one O", "place": "0.6 Å into the Si from interface 2, the lower (001) face of Si under Al₂O₃", "stack": "Al₂O₃ on Si(001)", "series": ["water at one passivated site (at H120, a dangling bond on Si, backed by two Si and one O) in a stack of Al₂O₃ on Si(001), by the passivant", "the step X–F + H₂O → X–OH + HF (X is the site's own atom), at the dangling bonds in a stack of Al₂O₃ on Si(001)"], "model": "The clean cell has 255 atoms and is 10.9 × 10.9 Å in the plane. It repeats 17 Å of Si and 15 Å of amorphous Al₂O₃, with no vacuum. The cell is a periodic stack of 17 Å of Si(001), at its own r²SCAN lattice in the plane, and 15 Å of amorphous Al₂O₃, of about 3.2 g/cm³. The channel's two faces have 24 Si–O and 4 Si–H bonds, and 2 Si–Si between their own atoms. The film has just enough oxygen to close every shell. The learned potentials NEP89 and PET-MAD melted the film and cooled it over about 110 ps, with restraints that kept the faces' chosen bonds, the layers and a small dipole, and kept it from crystallising. It was chosen from several such quenches for a clean gap and a weak field in the channel, in r²SCAN. r²SCAN made and undid 12 defects in it, to let it settle, and relaxed its atoms and its period. A real interface has many local structures, and this is only one model. The disorder of so small a cell leaves a built-in field of about 0.7 V/nm in the film, in HSE06, which shifts its levels with depth.", "method": "Plane-wave PAW DFT in our DFT code, with waves that fade out about a cutoff of 510 eV and end at 561, the one k-point (¼, ¼, ¼) and 0.01 eV of Gaussian smearing. A model of springs sketched routes for this step, with its possible partners and the sides from which they meet. PET-MAD and another learned potential followed those, and proposed 8 routes. The meta-GGA r²SCAN took a single point at each one's top, and relaxed the ends of each, with all atoms free in a fixed lattice. It ran a climbing-image nudged elastic band of five inner images on 3 of them, and the one with about the lowest top is given, with a preference for the named bonds and for low ends. The screened hybrid HSE06 then relaxed that route's ends and band again. The values in the double range-separated hybrid HISS are single points on HSE06's structures. The values in r²SCAN+rVV10 and the GGA RPBE are single points on r²SCAN's structures. The periodic images of each stage's fitted dipole are removed by this study's own model of layered dielectrics. Every functional's start, top and end were solved with a search for lower electronic states. This is one step at one site of one model, and another mechanism can be lower. The energies have no vibrations, tunnelling or temperature.", "known_errors": "Against 10 measured activation energies of H₂'s reaction with dangling bonds and of the H's loss, with zero-point terms, HSE06 was 0.35 eV off on average (16% of their size). That missed our marks, but beat predicting no change between like cases. The others' mean misses were: HISS 0.36 eV (17%), r²SCAN 0.39 eV (18%). At the Si and Ge of a channel, its barriers counted from H₂ in the gas were on average 0.33 eV too low (21%), and its energies to free an H atom 0.48 eV too high (18%). Some of the measured barriers count from H₂ dissolved in the oxide, which could move that first error by 0.1 eV (6%) either way. Those are all in Si, SiGe, SiC or SiO₂, and no other material's, passivant's or step's energy was checked. In 162 cases drawn at random, a wider search from another seed found a top over 0.1 eV lower in r²SCAN for 11, by up to 1.05 eV (65% of its barrier). In 124 cases, VASP's r²SCAN barrier on the same structures differed by 0.01 eV on average (0.9%). A site alone was relaxed once from the clean stack's structure, with no search for lower forms. ", "notes": ["In HSE06 and r²SCAN the program warned that an end may lie above its minimum, which would make the barrier from it too low.", "In HSE06 the path dips at least 0.15 eV under its end on that side of the top, so the barrier from that dip is higher.", "In r²SCAN the path dips at least 0.12 eV under its end on that side of the top, so the barrier from that dip is higher.", "The two paths differ in whether O227–Al253 changes, so some of the functionals' spread may come from that."], "conventions": "The reaction energy is the end's less the start's. Each is this route's own local minimum, with the reactants or the products side by side, and their lowest form can lie well under it. Atoms keep their numbers in the clean stack, but for added ones and the site's own H, which follow those, and z runs across the layers. Each near atom is given in one periodic image, so a bond may cross the cell's edge. An IAO charge is an atom's charge in our DFT code's intrinsic atomic orbitals.", "bonds_in_HSE06": {"broken": ["Si2–F256", "O257–H259"], "formed": ["Si2–O257", "F256–H259"]}, "barrier_eV": {"HSE06": 1.97, "HISS": 2.06, "r²SCAN": 1.96, "r²SCAN+rVV10": 1.94, "RPBE": 1.83}, "reverse_barrier_eV": {"HSE06": 0.6, "HISS": 0.65, "r²SCAN": 0.55, "r²SCAN+rVV10": 0.54, "RPBE": 0.47}, "reaction_energy_eV": {"HSE06": 1.37, "HISS": 1.41, "r²SCAN": 1.41, "r²SCAN+rVV10": 1.4, "RPBE": 1.36}, "eV over the neutral passivated site alone and H₂O in the gas": {"start": {"HSE06": -0.73, "HISS": -0.8, "r²SCAN": -1.0, "r²SCAN+rVV10": -1.23, "RPBE": -0.11}, "top": {"HSE06": 1.24, "HISS": 1.26, "r²SCAN": 0.96, "r²SCAN+rVV10": 0.71, "RPBE": 1.72}, "end": {"HSE06": 0.64, "HISS": 0.61, "r²SCAN": 0.41, "r²SCAN+rVV10": 0.17, "RPBE": 1.25}}, "agreement_of_the_functionals": {"spread_of_the_barrier": "0.23 eV, or 12% of HSE06's barrier", "all_give_the_reaction_energy_one_sign": true}, "paths": {"HSE06": {"distance_along_it_angstrom": [0.0, 2.18, 4.45, 6.56, 8.05, 10.25, 11.57], "uncorrected_energy_eV": [0.0, 0.99, 1.45, 1.94, 1.95, 1.2, 1.35], "lengths_angstrom": {"Si2–F256": [1.62, 1.72, 2.78, 2.64, 2.68, 2.94, 3.0], "Si2–O257": [3.21, 2.34, 1.87, 1.74, 1.8, 1.76, 1.75], "F256–H259": [2.72, 2.68, 1.46, 0.93, 0.98, 0.98, 1.0], "O257–H259": [0.99, 0.97, 1.01, 2.03, 2.94, 3.17, 2.87]}}, "r²SCAN": {"distance_along_it_angstrom": [0.0, 2.11, 4.12, 6.19, 7.65, 9.81, 11.15], "uncorrected_energy_eV": [0.0, 0.9, 1.4, 1.93, 1.95, 1.27, 1.39], "lengths_angstrom": {"Si2–F256": [1.63, 1.74, 2.66, 2.61, 2.68, 2.96, 3.0], "Si2–O257": [3.17, 2.34, 1.9, 1.76, 1.81, 1.77, 1.75], "O227–Al253": [2.44, 2.82, 2.91, 2.14, 2.1, 2.06, 2.1], "F256–H259": [2.72, 2.66, 1.65, 0.94, 0.99, 0.98, 1.01], "O257–H259": [1.0, 0.98, 0.99, 2.07, 2.95, 3.16, 2.87]}}}, "hydrogen's_vibrations_in_r²SCAN": {"moving_atoms_with_all_others_held": ["H259"], "harmonic_modes_per_cm": {"start": [910, 1274, 3033], "top": [899, 969, 2701], "end": [992, 1171, 2245]}, "note": "The top's unstable mode needs atoms that are held here, so it isn't among these, and the top's zero-point term keeps a mode too many.", "zero_point_energy_to_add_eV": {"barrier": {"H": -0.04, "D": -0.028}, "reverse_barrier": {"H": 0.01, "D": 0.007}, "reaction_energy": {"H": -0.05, "D": -0.035}}}, "rates": {"about": "Estimates as (kT/h) exp(−barrier/kT), with any zero-point term above, and with no entropy or tunnelling. They are for atoms that already lie as at that end, so the supply of a reactant isn't in them. A barrier under 0.15 eV has none, nor has a path with no top between its ends, or an end that is held or that lies over a dip. The isotope ratio is from the harmonic partition functions of the modes above. An error of 0.1 eV is a factor of 18 at 125 °C, and of 6 at 400 °C.", "forward at 125 °C": {"log10_per_second": {"HSE06": -11.5, "HISS": -12.7, "r²SCAN": -11.4, "r²SCAN+rVV10": -11.1, "RPBE": -9.7}, "spread_in_decades": 3.0, "rate_over_that_with_D_for_every_moving_H": 1.4}, "forward at 400 °C": {"log10_per_second": {"HSE06": -1.3, "HISS": -2.0, "r²SCAN": -1.2, "r²SCAN+rVV10": -1.1, "RPBE": -0.3}, "spread_in_decades": 1.7, "rate_over_that_with_D_for_every_moving_H": 1.2}}, "electrons_in_HSE06": {"gap of Si, eV": 1.13, "start": {"iao_charges": {"F256": -0.51, "O257": -0.7, "H258": 0.38, "H259": 0.39, "Si2": 1.11}}, "top": {"iao_charges": {"F256": -0.48, "O257": -0.73, "H258": 0.41, "H259": 0.44, "Si2": 1.01}}, "end": {"iao_charges": {"F256": -0.47, "O257": -0.77, "H258": 0.41, "H259": 0.43, "Si2": 1.01}}}, "ends_in_HSE06": {"start": [{"atom": "F256", "bonds_angstrom": {"Si2": 1.619}}, {"atom": "O257", "bonds_angstrom": {"H259": 0.992, "H258": 1.002, "Al145": 1.906}, "bond_angles_degrees": [101.9, 106.7, 118.6]}, {"atom": "H258", "bonds_angstrom": {"O257": 1.002}}, {"atom": "H259", "bonds_angstrom": {"O257": 0.992}}, {"atom": "Si2", "bonds_angstrom": {"F256": 1.619, "O116": 1.631, "Si10": 2.309, "Si9": 2.393}, "bond_angles_degrees": [97.4, 103.6, 106.7, 110.8, 113.8, 124.7]}], "end": [{"atom": "F256", "bonds_angstrom": {"H259": 0.999}}, {"atom": "O257", "bonds_angstrom": {"H258": 0.983, "Si2": 1.746, "Al145": 2.063}, "bond_angles_degrees": [106.3, 109.5, 140.2]}, {"atom": "H258", "bonds_angstrom": {"O257": 0.983}}, {"atom": "H259", "bonds_angstrom": {"F256": 0.999}}, {"atom": "Si2", "bonds_angstrom": {"O116": 1.642, "O257": 1.746, "Si9": 2.332, "Si10": 2.372}, "bond_angles_degrees": [104.9, 106.0, 108.8, 109.8, 112.9, 114.3]}]}, "near_atoms_in_HSE06_angstrom": {"start": {"H259": [-0.84, -2.56, 0.78], "F256": [-1.59, 0.04, 1.07], "O179": [0.45, 0.32, -1.25], "Al229": [-0.15, 1.95, -0.8], "O217": [-0.64, -2.15, -1.49], "Al133": [2.15, 0.2, -0.7], "O124": [2.34, -0.25, 0.94], "O125": [0.38, 2.24, 0.8], "H258": [-2.12, -3.34, 1.15], "O257": [-1.83, -2.45, 0.8], "O165": [-1.84, 1.85, -1.37], "Al145": [-2.36, -1.95, -0.96], "O123": [0.58, -3.36, 0.63], "Si7": [-0.01, 2.87, 2.21], "Si2": [-2.54, 0.26, 2.36], "Al253": [-3.23, 0.72, -1.37], "Al160": [0.37, -3.61, -1.13], "O147": [-3.6, -0.71, -0.3], "Si10": [-0.98, 1.31, 3.71], "Si6": [3.24, -0.5, 2.24], "O116": [-3.71, 1.25, 1.81], "Si13": [1.75, -1.74, 3.56], "Si5": [0.95, -3.57, 2.22], "O176": [-3.4, -3.39, -1.25], "Si21": [0.4, -0.23, 4.86], "O122": [-2.72, -4.73, 1.34], "Al163": [-3.9, -4.41, 0.13], "Si9": [-3.64, -1.5, 3.55], "O119": [-4.87, -3.02, 0.8], "Si3": [-4.96, 2.25, 2.24], "Si12": [-0.81, -4.3, 3.68], "Si4": [-2.14, 5.13, 2.47]}, "top, those over 0.1 Å from the start": {"H259": [0.0, 0.0, 0.0], "F256": [-0.63, 0.18, 0.73], "O179": [0.61, 0.42, -1.25], "Al229": [-0.05, 2.08, -0.81], "O217": [-0.61, -1.97, -1.29], "Al133": [2.39, 0.27, -0.73], "O125": [0.57, 2.48, 0.73], "H258": [-1.43, -2.01, 1.51], "O257": [-2.21, -1.54, 1.18], "O165": [-1.75, 1.93, -1.37], "Al145": [-2.34, -1.67, -0.86], "O123": [0.47, -3.44, 0.69], "Si2": [-2.68, -0.27, 2.38], "Al253": [-3.22, 0.9, -1.53], "Al160": [0.34, -3.5, -1.07], "O147": [-3.67, -0.48, -0.44], "Si10": [-1.03, 1.05, 3.47], "O116": [-3.75, 0.87, 1.84], "Si13": [1.72, -1.84, 3.54], "Si5": [0.85, -3.66, 2.24], "O176": [-3.25, -3.17, -1.17], "Si21": [0.35, -0.34, 4.81], "O122": [-2.65, -4.69, 1.44], "Al163": [-3.7, -4.25, 0.19], "Si9": [-3.84, -1.7, 3.78], "O119": [-4.81, -2.92, 0.8], "Si3": [-4.89, 2.03, 2.26], "Si12": [-0.85, -4.4, 3.75]}, "end, those over 0.1 Å from the start": {"H259": [0.37, 0.6, 1.28], "F256": [0.27, -0.32, 1.65], "O179": [0.55, 0.42, -1.27], "O217": [-0.63, -1.98, -1.32], "Al133": [2.29, 0.27, -0.76], "O124": [2.54, -0.15, 0.88], "O125": [0.3, 1.98, 0.88], "H258": [-0.97, -1.05, 1.18], "O257": [-1.95, -1.07, 1.03], "Al145": [-2.34, -1.65, -0.91], "Si7": [-0.07, 2.76, 2.29], "Si2": [-2.65, -0.13, 2.32], "Al253": [-3.27, 0.89, -1.54], "Al160": [0.33, -3.51, -1.08], "O147": [-3.71, -0.5, -0.49], "Si10": [-1.08, 1.08, 3.62], "O116": [-3.71, 0.99, 1.78], "O176": [-3.24, -3.16, -1.19], "Si21": [0.39, -0.34, 4.84], "O122": [-2.58, -4.72, 1.36], "Al163": [-3.66, -4.26, 0.15], "Si9": [-3.75, -1.66, 3.7], "O119": [-4.75, -2.94, 0.79], "Si3": [-4.88, 2.11, 2.23]}}, "other_routes_in_r²SCAN": ["Its top lies 0.54 eV under the given one's, and in it O257–H259 doesn't change as named and F256–H259 doesn't change as named.", "Its start relaxed to quite another structure.", "It came to the given one's energies again."], "run_times": ["r²SCAN relaxation in our DFT code (255 atoms): 63 s on 16 vCPUs (AMD EPYC).", "r²SCAN single point with a search for lower states in our DFT code, 2 runs (255 atoms): 123 to 157 s each on 16 vCPUs (AMD EPYC, Intel Xeon).", "sketches of the reaction's routes from a model of springs: 3 s on 2 vCPUs (Intel Xeon).", "searches for saddles and their ends with a learned potential, and not DFT (258 atoms): 140 s on one shared H100.", "r²SCAN single point in our DFT code, 8 runs (258 atoms): 37 to 150 s each on 16 vCPUs (AMD EPYC, Intel Xeon).", "r²SCAN relaxation of a reaction's end in our DFT code, 9 runs (255 to 258 atoms): 77 to 369 s each on 16 vCPUs (AMD EPYC, Intel Xeon, Intel Xeon 6975P-C).", "search of the reaction's routes with the learned potential PET-MAD (258 atoms): 1,138 s on 16 vCPUs (AMD EPYC).", "r²SCAN relaxation of a reaction's end in our DFT code, 10 runs (258 atoms): 9 to 14 s each on one H100.", "r²SCAN elastic band in our DFT code, 3 runs (258 atoms): 41 to 69 s each on one H100.", "r²SCAN single point with a search for lower states in our DFT code, 3 runs (258 atoms): 12 s each on one H100.", "HSE06 relaxation in our DFT code (255 atoms): 289 s on 16 vCPUs (AMD EPYC).", "HSE06 single point with a search for lower states in our DFT code (255 atoms): 433 s on 32 vCPUs (AMD EPYC).", "HSE06 relaxation of a reaction's end in our DFT code, 2 runs (258 atoms): 14 to 19 s each on one H100.", "HSE06 elastic band in our DFT code (258 atoms): 165 s on one H100.", "HSE06 single point with a search for lower states in our DFT code, 4 runs (255 to 258 atoms): 32 to 33 s each on one H100.", "HSE06 relaxation of a reaction's end in our DFT code (255 atoms): 254 s on 16 vCPUs (AMD EPYC).", "HISS single point with a search for lower states in our DFT code, 4 runs (255 to 258 atoms): 48 to 49 s each on one H100.", "HISS single point with a search for lower states in our DFT code (255 atoms): 512 s on 32 vCPUs (AMD EPYC).", "RPBE single point with a search for lower states in our DFT code, 3 runs (258 atoms): 10 to 11 s each on one H100.", "RPBE single point with a search for lower states in our DFT code, 2 runs (255 atoms): 100 to 220 s each on 16 vCPUs (AMD EPYC, Intel Xeon).", "r²SCAN+rVV10 single point with a search for lower states in our DFT code, 3 runs (258 atoms): 11 s each on one H100.", "r²SCAN+rVV10 single point with a search for lower states in our DFT code, 2 runs (255 atoms): 159 to 202 s each on 16 vCPUs (Intel Xeon).", "r²SCAN displacements of hydrogen in our DFT code, 3 runs (258 atoms): 201 to 263 s each on 16 vCPUs (AMD EPYC 9755, Intel Xeon 6975P-C)."]}